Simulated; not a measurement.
{"formula": "ScIn7", "space_group": "Fm-3m", "property": "orbital make-up of the electronic states", "method": {"name": "r²SCAN, with Löwdin's projections of the states", "program": "our DFT code", "known_error": "In our tests on 61 crystals, our DFT code and VASP agreed within 0.05 eV on a centre and 1 point on a share nine times in ten, but another choice of orbitals often changes a share by 10 to 60% of itself, and typically moves a centre by 0.1 eV, or by 0.3 for an early metal's d and 0.7 for a metal's p."}, "notes": ["Our DFT code projects the states on free atoms' orbitals, made orthogonal by Löwdin's method, and our own script averages over energy, so counts and shares are approximate.", "A shell's centre is the mean energy of the middle 80% of its filled states, over all its element's atoms, and its marks are the means around their 10% and 90% points. Its count includes its share of the bonds, so a formally empty shell has one too.", "Energies are from the Fermi level, and states are counted down to −17 eV. A shell may have gaps between its marks, so its centre is a mean and needn't be a level. Weight in a distant band can pull a mark far out, and the centre too.", "Densities of states are of both spins, and are converged to about 5%, except beside narrow peaks and in dips. Those at the Fermi level are averaged over about 0.1 eV, so beside a steep edge they take in its tail.", "The rest of the states lies in shells that aren't named, such as most elements' outer s, or in no orbital, as between the atoms. Most metals' empty p shells aren't projected on, so their neighbours' counts and shares take in part of that weight.", "The d shell of Sc is wide enough to take in part of the neighbours' states, so its weight in the filled states and at the Fermi level can be too high.", "These states are calculated without spin–orbit coupling, which would split In 5p."], "values": {"filled_shells": {"Sc 3d": {"electrons_per_atom": 1.8, "centre_eV": -1.61, "lower_mark_eV": -4.8, "upper_mark_eV": -0.2}, "In 5s": {"electrons_per_atom": 1.2, "centre_eV": -4.85, "lower_mark_eV": -8.7, "upper_mark_eV": -1.1}, "In 5p": {"electrons_per_atom": 1.9, "centre_eV": -3.59, "lower_mark_eV": -7.9, "upper_mark_eV": -0.6}}, "states_at_the_fermi_level_per_eV_per_atom": 0.47, "mean_states_per_eV_per_atom_in_ranges_from_the_fermi_level": {"−1.5 to 0 eV": 0.46, "−0.3 to 0 eV": 0.53, "0 to 0.3 eV": 0.48, "0 to 1.5 eV": 0.62}, "shares_at_the_fermi_level_percent": {"In 5p": 51, "In 5s": 23, "Sc 3d": 22, "the rest": 4}, "states_at_the_fermi_level_per_eV_per_atom_of_its_element": {"Sc 3d": 0.84, "In 5s": 0.13, "In 5p": 0.27}}, "structure": {"cell": {"a": 9.237}, "sites": [["Sc", "4a", 0, 0, 0], ["In", "4b", 0.5, 0.5, 0.5], ["In", "24d", 0, 0.25, 0.25]], "relaxed_in": "r²SCAN", "starting_structure": "a calculated one from the Alexandria database"}, "ground_state": {"method": "r²SCAN", "program": "our DFT code", "energy_above_hull_meV_per_atom": 59, "magnetic_order": "none"}, "notes_on_the_results": {"notes": ["Within 1.5 eV of the Fermi level the density of states, per eV and atom and averaged over about 0.1 eV, is highest (0.81) at +1.00 eV. Within 1.5 eV of the Fermi level it is lowest (0.38) at −1.00 eV."]}, "run_times": {"this_property": ["Our DFT code, r²SCAN single point with density of states (8 atoms, 7×7×7 k-mesh, 13×13×13 k-mesh for the density of states): 17 s on 4 vCPUs (AMD EPYC)."]}}